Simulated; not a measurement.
{"formula": "N3H", "space_group": "Cc", "property": "relaxed structure and formation energy", "method": {"name": "r²SCAN+rVV10", "program": "dft", "known_error": "On molecular and organic crystals with hydrogen in our tests, none with a Hubbard U, it put 14 formation energies 0.1 eV per atom below their measured enthalpies, and made volumes 5% too small, on average. Its competing phases and elements may have used any of our builds. Put on one zero, their energies agreed within 0.13 meV per atom in nine of ten, but about one magnetic run in fifty ended in another state."}, "notes": ["The hull is built from a list of measured and predicted phases of these elements, in the same method. Most of those were relaxed by a learned potential and then loosely by DFT, which in a few left the potential's cell as it was.", "The formation energy leaves out zero-point energy, which matters with so much hydrogen, and in our tests those of compounds rich in N–H bonds lay 0.06 to 0.19 eV per atom below their measured enthalpies.", "The cohesive energy is relative to free atoms, and not to free molecules.", "A label such as N1 counts that element's sites, in the structure's order.", "The formation energy is relative to N₂ molecules and H₂ molecules.", "Our list of phases has no other structure of this formula, so none was compared.", "In a crystal of molecules, the gap in r²SCAN+rVV10 was typically 35 to 45% narrower than by G₀W₀ in our tests."], "structure": {"cell": {"a": 11.387, "b": 11.367, "c": 6.536, "beta": 120.19}, "sites": [["N", "4a", 0, 0.0134, 0], ["N", "4a", 0.0303, 0.0883, 0.4854], ["N", "4a", 0.0704, 0.1774, 0.4729], ["N", "4a", 0.071, 0.4669, 0.5034], ["N", "4a", 0.0842, 0.252, 0.9726], ["N", "4a", 0.1594, 0.425, 0.4977], ["N", "4a", 0.1907, 0.2859, 0.9901], ["N", "4a", 0.2593, 0.3918, 0.4904], ["N", "4a", 0.2779, 0.0369, 0.9845], ["N", "4a", 0.2843, 0.3287, 1.0048], ["N", "4a", 0.3198, 0.0537, 0.4876], ["N", "4a", 0.3537, 0.156, 0.492], ["H", "4a", 0.0785, 0.1613, 0.9812], ["H", "4a", 0.2689, 0.3009, 0.4965], ["H", "4a", 0.4421, 0.165, 0.4843], ["H", "4a", 0.4072, 0.4799, 0.4922]], "relaxed_in": "r²SCAN+rVV10", "before_relaxation": {"source": "a measured one from the Crystallography Open Database", "space_group": "Cc", "cell": {"a": 11.607, "b": 11.609, "c": 6.782, "beta": 119.57}, "sites": [["N", "4a", 0, 0.0111, 0], ["N", "4a", 0.0298, 0.0894, 0.4846], ["N", "4a", 0.0689, 0.176, 0.4724], ["N", "4a", 0.0732, 0.4656, 0.497], ["N", "4a", 0.0868, 0.2503, 0.9743], ["N", "4a", 0.1589, 0.4247, 0.4935], ["N", "4a", 0.191, 0.2835, 0.9882], ["N", "4a", 0.2586, 0.3917, 0.4891], ["N", "4a", 0.2808, 0.0346, 0.979], ["N", "4a", 0.2814, 0.3254, 0.9992], ["N", "4a", 0.3208, 0.0534, 0.4798], ["N", "4a", 0.3531, 0.155, 0.4815], ["H", "4a", 0.0831, 0.1853, 0.9791], ["H", "4a", 0.2531, 0.3173, 0.4911], ["H", "4a", 0.4231, 0.157, 0.4831], ["H", "4a", 0.4271, 0.4864, 0.4971]]}}, "values": {"formation_energy_eV_per_atom": 0.396, "energy_above_hull_meV_per_atom": 549, "cohesive_energy_eV_per_atom": 3.79, "band_gap_eV": 4.36, "gap_is_direct": false, "least_direct_gap_eV": 4.38, "density_g_per_cm3": 1.56, "volume_Å3_per_atom": 11.42, "magnetic_order": "none", "dimensions_of_bonding": 0, "is_polar": true, "nearest_neighbours_Å": {"N–H": 1.03, "N–N": 1.13}, "neighbours": {"N1, N5, N8 and N12": "1 H at 1.03 to 1.04 Å and 1 N at 1.22 Å", "N2, N6, N7 and N11": "2 N at 1.13 to 1.22 Å (173° apart)", "N3, N4, N9 and N10": "1 N at 1.13 Å", "H1, H2, H3 and H4": "1 N at 1.03 to 1.04 Å, facing 1 N at 1.91 to 1.95 Å (N–H···N 153 to 156°)"}, "lowest_mixture_of_other_formulas": [{"formula": "N2", "space_group": "P4_2/mnm", "share_of_atoms": 0.667, "formation_energy_eV_per_atom": -0.047, "structure_is_from": "the Materials Project"}, {"formula": "NH3", "space_group": "P2_13", "share_of_atoms": 0.333, "formation_energy_eV_per_atom": -0.365, "structure_is_from": "the Materials Project"}], "energy_above_that_mixture_meV_per_atom": 549}, "measured": ["Measured at 193 K: a = 11.607 Å, b = 11.609 Å, c = 6.782 Å and β = 119.57° (Journal of the American Chemical Society, 2011; COD 4106499). The relaxed volume is 8.0% smaller. In the measured cell, the relaxed fractional coordinates put every atom but H within 0.05 Å of its measured place, and every H within 0.29 Å. A measured place of H is often rough, above all where it was found with X-rays, which hardly see H and put it too near the atom that it is bonded to."], "notes_on_the_results": {"notes": ["DFT reaches this structure both by itself and after a learned potential has taken the relaxation's first steps. No distortion of lower symmetry was looked for, except any that an order of spins or orbitals brings, so the crystal may be unstable against one.", "Its volume ends 8% smaller than in the measured structure from which it began. The calculation leaves out thermal and zero-point expansion.", "The strongest bonds, judged by their lengths, form separate N₃H groups, and the shortest contact between those is N–H at 1.91 Å. Between atoms other than H it is N–N at 2.89 Å.", "The relaxed crystal is itself among the listed phases, and the Materials Project or the COD lists a sample in its space group.", "No moments survive from a start with parallel spins.", "The band gap is indirect, from a point near k = (0.33, 0.44, 0.1) to the zone-boundary point k = (0, 1, 0). The least direct gap lies at the zone-boundary point k = (0, 1, 0). Here k is in the reciprocal axes of the conventional cell."]}, "run_times": {"relaxation_and_ground_state": ["The learned potential PET-MAD, first guess at the structure, which DFT may not use (32 atoms): 19 s on 4 vCPUs (AMD EPYC).", "r²SCAN+rVV10 single point, 2 runs (32 atoms, 24 k-points, spin-polarised): 11 to 13 s each on 16 vCPUs.", "r²SCAN+rVV10 relaxation, 3 runs (32 atoms): from 11 s (120 k-points, 2 steps) to 17 s (18 k-points, 9 steps) on 16 vCPUs (AMD EPYC), summing to 44 s.", "r²SCAN+rVV10 relaxation (32 atoms, 24 k-points, 2 steps): 3 s on one H100 GPU.", "r²SCAN+rVV10 relaxation (32 atoms, 18 k-points, 5 steps): 15 s on 4 vCPUs (AMD EPYC 9R45).", "r²SCAN+rVV10 single point with band energies (32 atoms, 24 k-points, bands at 82 k-points): 21 s on 16 vCPUs (AMD EPYC).", "r²SCAN+rVV10 single point with band energies (32 atoms, 24 k-points, bands at 22 k-points): 3 s on one H100 GPU.", "Together these used 26 vCPU-minutes and 6 s of an H100."]}}